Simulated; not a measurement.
{"formula": "Ba3Y2F12", "space_group": "P4/mbm", "property": "relaxed structure and formation energy", "method": {"name": "r²SCAN", "program": "dft", "known_error": "On oxides and halides in our tests, it missed measured formation enthalpies by 0.07 eV per atom and volumes by 1% on average. Its competing phases and elements may have used one too. Put on one zero, their energies agreed within 0.13 meV per atom in nine of ten, but about one magnetic run in fifty ended in another state."}, "notes": ["A learned potential took the relaxation's first steps, and DFT finished it. No distortion of lower symmetry was looked for, except any that an order of spins or orbitals brings, so the crystal may be unstable against one.", "The hull is built from a list of measured and predicted phases of these elements, in the same method. Most of those were relaxed by a learned potential and then loosely by DFT, which in a few left the potential's cell as it was.", "In our tests the cohesive energies of 22 transition metals missed by 0.4 eV per atom on average, and a compound carries its elements' errors in proportion.", "A label such as Ba1 counts that element's sites, in the structure's order.", "The formation energy is relative to bcc Ba, hcp Y (ferromagnetic in r²SCAN, unlike the real metal; the moments lower that metal by about 40 meV per Y atom) and F₂ molecules.", "The relaxed crystal is itself among the listed phases, one from the Materials Project.", "The gap of a halide in r²SCAN is typically 25 to 35% too narrow, by our tests."], "values": {"formation_energy_eV_per_atom": -4.334, "energy_above_hull_meV_per_atom": 30, "cohesive_energy_eV_per_atom": 5.8, "band_gap_eV": 8.03, "gap_is_direct": true, "least_direct_gap_eV": 8.03, "density_g_per_cm3": 5.09, "volume_Å3_per_atom": 15.68, "magnetic_order": "none", "dimensions_of_bonding": 3, "is_polar": false, "nearest_neighbours_Å": {"Y–F": 2.19, "Ba–F": 2.66}, "neighbours": {"Ba1": "8 F at 2.66 Å [BaF₈ cube; 4 more F at 3.48 Å]", "Ba2": "12 F at 2.85 to 2.89 Å", "Y": "7 F (4 at 2.19, 2 at 2.26 and 1 at 2.29 Å)", "F1": "2 Y at 2.26 Å (107° apart) and 2 Ba at 2.87 Å", "F2": "1 Y at 2.29 Å and 2 Ba at 2.89 Å", "F3": "1 Y at 2.19 Å and 3 Ba (1 at 2.66, 1 at 2.85 and 1 at 2.88 Å)"}, "shortest_distances_of_other_pairs_Å": {"Y–Y": 3.64, "Ba–Y": 3.75}, "lowest_mixture_of_other_formulas": [{"formula": "Ba4Y3F17", "space_group": "P1", "share_of_atoms": 0.941, "formation_energy_eV_per_atom": -4.376, "structure_is_from": "the Materials Project"}, {"formula": "BaF2", "space_group": "Fm-3m", "share_of_atoms": 0.059, "formation_energy_eV_per_atom": -4.183, "structure_is_from": "the Materials Project"}], "energy_above_that_mixture_meV_per_atom": 30}, "structure": {"cell": {"a": 9.624, "c": 5.755}, "sites": [["Ba", "2a", 0, 0, 0], ["Ba", "4h", 0.1785, 0.6785, 0.5], ["Y", "4g", 0.3661, 0.8661, 0], ["F", "4f", 0, 0.5, 0.2332], ["F", "4g", 0.198, 0.698, 0], ["F", "16l", 0.0608, 0.2189, 0.2622]], "relaxed_in": "r²SCAN", "before_relaxation": {"source": "a calculated one from the Materials Project", "space_group": "P4/mbm", "cell": {"a": 9.832, "c": 5.805}, "sites": [["Ba", "2a", 0, 0, 0], ["Ba", "4h", 0.1793, 0.6793, 0.5], ["Y", "4g", 0.3669, 0.8669, 0], ["F", "4f", 0, 0.5, 0.2333], ["F", "4g", 0.2035, 0.7035, 0], ["F", "16l", 0.0554, 0.2209, 0.2602]]}}, "notes_on_the_results": {"notes": ["Through its 8 F, Ba1 shares edges with 8 Ba and 4 Y. Through its 12 F, Ba2 shares faces with 2 Y, edges with 9 Ba and 4 Y, and corners with 2 Ba. Through its 7 F, Y shares faces with 2 Ba, and edges with 6 Ba and 1 Y.", "Learned potentials relaxed some other structures of this formula and put them higher, and DFT didn't calculate them. The nearest is in space group P2_1/c, and is estimated to lie about 80 meV per atom higher.", "No moments survive from a start with parallel spins.", "The band gap is direct, at Γ."]}, "run_times": {"relaxation_and_ground_state": ["The learned potential PET-MAD, first guess at the structure, which DFT may not use (34 atoms): 19 s on 4 vCPUs (AMD EPYC).", "r²SCAN single point, 2 runs (34 atoms): 35 s (16 k-points, spin-polarised) and 36 s (72 k-points) on 4 vCPUs (AMD EPYC).", "r²SCAN relaxation (34 atoms, 16 k-points, 4 steps): 13 s on 16 vCPUs (AMD EPYC).", "r²SCAN single point with band energies (34 atoms, 16 k-points, bands at 36 k-points): 17 s on 16 vCPUs (AMD EPYC).", "r²SCAN single point with band energies (34 atoms, 16 k-points, bands at 3 k-points): 20 s on 4 vCPUs (AMD EPYC).", "Together these used 15 vCPU-minutes."]}}